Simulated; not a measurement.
{"series": "surface segregation, as the crystal changes (dopant: B; its sublattice: cation sites; face: (11-20); cover: none)", "what_changes": "the crystal", "about": "These values are gathered from the members' own records, and the series may have further members that aren't given here. A pair of members is compared in the methods that have both. The methods disagree on it if two put it in opposite orders, each by more than any stated margin, and it's otherwise too close to tell if one is within that margin. Signs are counted likewise. A percentage is null where the mean size is within the margin. Agreement between methods doesn't show that they're right.", "quantities": [{"quantity": "the segregation energy from a deep layer to the lowest site in the outermost layer of the atoms that it replaces, with any cover left in place, in eV", "methods_and_checks": ["Plane-wave PAW DFT on slabs in the DFT code, with no zero-point terms. The structures were relaxed with r²SCAN+rVV10, and any other method is a single point on those. This sort of step missed our check against measurements. Against 6 measured segregation enthalpies on Si(001) and Ge(001), r²SCAN+rVV10 was off by 0.29 eV on average (53% of their mean size), and too low in 4. On the same structures the error was 0.30 eV (53%) in HSE06-D3(BJ), 0.26 eV (47%) in rev-vdW-DF2, 0.28 eV (51%) in RPBE. Of 9 differences over 0.3 eV between those cases, r²SCAN+rVV10 had the right sign in 8, and was off by 0.39 eV (72%) on average. The references are all one laboratory's, from growth that may not have reached equilibrium, and no compound was checked. RPBE has no dispersion term, so can put a state that dispersion binds, as it does a large adsorbed molecule, far too high. The methods' agreement is therefore also counted without it. "], "members": [{"member": "AlN", "r²SCAN+rVV10": -2.38, "HSE06-D3(BJ)": -2.46, "rev-vdW-DF2": -2.17, "RPBE": -2.17, "ωB97M-V": -2.37}, {"member": "GaN", "r²SCAN+rVV10": -2.12, "HSE06-D3(BJ)": -2.23, "rev-vdW-DF2": -1.86, "RPBE": -1.84, "ωB97M-V": -2.19}], "agreement": {"margin": 0.03, "all methods but RPBE": {"on_each_member's_sign": {"agree": 2, "disagree": 0}, "on_each_pair's_order": {"agree": 1, "disagree": 0}}, "all methods": {"on_each_member's_sign": {"agree": 2, "disagree": 0}, "on_each_pair's_order": {"agree": 1, "disagree": 0}}, "HSE06-D3(BJ) against r²SCAN+rVV10": {"on_each_member's_sign": {"agree": 2, "disagree": 0}, "on_each_pair's_order": {"agree": 1, "disagree": 0}, "mean_difference": -0.095, "mean_absolute_difference_as_percent_of_the_mean_size": 4.2, "mean_absolute_difference_in_changes_between_members_as_percent_of_their_mean_size": 11.5}, "rev-vdW-DF2 against r²SCAN+rVV10": {"on_each_member's_sign": {"agree": 2, "disagree": 0}, "on_each_pair's_order": {"agree": 1, "disagree": 0}, "mean_difference": 0.235, "mean_absolute_difference_as_percent_of_the_mean_size": 10.4, "mean_absolute_difference_in_changes_between_members_as_percent_of_their_mean_size": 19.2}, "ωB97M-V against r²SCAN+rVV10": {"on_each_member's_sign": {"agree": 2, "disagree": 0}, "on_each_pair's_order": {"agree": 1, "disagree": 0}, "mean_difference": -0.03, "mean_absolute_difference_as_percent_of_the_mean_size": 1.8, "mean_absolute_difference_in_changes_between_members_as_percent_of_their_mean_size": 30.8}, "RPBE against r²SCAN+rVV10": {"on_each_member's_sign": {"agree": 2, "disagree": 0}, "on_each_pair's_order": {"agree": 1, "disagree": 0}, "mean_difference": 0.245, "mean_absolute_difference_as_percent_of_the_mean_size": 10.9, "mean_absolute_difference_in_changes_between_members_as_percent_of_their_mean_size": 26.9}}}, {"quantity": "the segregation energy from a deep layer to the lowest site in the second outermost layer of the atoms that it replaces, with any cover left in place, in eV", "methods_and_checks": ["Plane-wave PAW DFT on slabs in the DFT code, with no zero-point terms. The structures were relaxed with r²SCAN+rVV10, and any other method is a single point on those. This sort of step missed our check against measurements. Against 6 measured segregation enthalpies on Si(001) and Ge(001), r²SCAN+rVV10 was off by 0.29 eV on average (53% of their mean size), and too low in 4. On the same structures the error was 0.30 eV (53%) in HSE06-D3(BJ), 0.26 eV (47%) in rev-vdW-DF2, 0.28 eV (51%) in RPBE. Of 9 differences over 0.3 eV between those cases, r²SCAN+rVV10 had the right sign in 8, and was off by 0.39 eV (72%) on average. The references are all one laboratory's, from growth that may not have reached equilibrium, and no compound was checked. RPBE has no dispersion term, so can put a state that dispersion binds, as it does a large adsorbed molecule, far too high. The methods' agreement is therefore also counted without it. "], "members": [{"member": "AlN", "r²SCAN+rVV10": -0.3, "HSE06-D3(BJ)": -0.33, "rev-vdW-DF2": -0.31, "RPBE": -0.3, "ωB97M-V": -0.29}, {"member": "GaN", "r²SCAN+rVV10": -0.37, "HSE06-D3(BJ)": -0.41, "rev-vdW-DF2": -0.36, "RPBE": -0.36, "ωB97M-V": -0.37}], "agreement": {"margin": 0.03, "all methods but RPBE": {"on_each_member's_sign": {"agree": 2, "disagree": 0}, "on_each_pair's_order": {"agree": 1, "disagree": 0}}, "all methods": {"on_each_member's_sign": {"agree": 2, "disagree": 0}, "on_each_pair's_order": {"agree": 1, "disagree": 0}}, "HSE06-D3(BJ) against r²SCAN+rVV10": {"on_each_member's_sign": {"agree": 2, "disagree": 0}, "on_each_pair's_order": {"agree": 1, "disagree": 0}, "mean_difference": -0.035, "mean_absolute_difference_as_percent_of_the_mean_size": 10.4, "mean_absolute_difference_in_changes_between_members_as_percent_of_their_mean_size": 14.3}, "rev-vdW-DF2 against r²SCAN+rVV10": {"on_each_member's_sign": {"agree": 2, "disagree": 0}, "on_each_pair's_order": {"agree": 1, "disagree": 0}, "mean_difference": 0.0, "mean_absolute_difference_as_percent_of_the_mean_size": 3.0, "mean_absolute_difference_in_changes_between_members_as_percent_of_their_mean_size": 28.6}, "ωB97M-V against r²SCAN+rVV10": {"on_each_member's_sign": {"agree": 2, "disagree": 0}, "on_each_pair's_order": {"agree": 1, "disagree": 0}, "mean_difference": 0.005, "mean_absolute_difference_as_percent_of_the_mean_size": 1.5, "mean_absolute_difference_in_changes_between_members_as_percent_of_their_mean_size": 14.3}, "RPBE against r²SCAN+rVV10": {"on_each_member's_sign": {"agree": 2, "disagree": 0}, "on_each_pair's_order": {"agree": 1, "disagree": 0}, "mean_difference": 0.005, "mean_absolute_difference_as_percent_of_the_mean_size": 1.5, "mean_absolute_difference_in_changes_between_members_as_percent_of_their_mean_size": 14.3}}}]}